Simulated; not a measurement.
{"material": "P6₃/mmc La(0001) on Cmcm VB(111)", "family": "joints between two conductors", "design": {"substrate": "VB", "film": "La", "fit": 1}, "method": "One abrupt interface between two stoichiometric slabs in vacuum, at 0 K, with the film strained to the substrate. Indices are on the axes of each space group's standard setting. Each crystal was relaxed beforehand in r²SCAN+rVV10 in VASP. The learned potential PET-MAD ranked its faces and endings, and with D3 chose the arrangement, and but for magnetic metals and some other magnets set the film's thinning and inner displacements and each slab's far face, which DFT holds as they are. r²SCAN+rVV10 in our DFT code (PAW, 480 eV, dipole correction) relaxed up to 6 Å on each side of the interface, and the same atoms of each slab alone, for up to three pairs of endings. The values are those of the pair with the highest work of separation less the cost of its two cuts, which is the potential's less what the bare slabs gain in DFT.", "check_against_measurements": {"summary": "The works were compared with published values for 30 pairs. The 6 pairs of solid elements, whose values rest on estimated surface energies, were 0.27 J/m² off (root mean square), but the 24 of a metal on a carbide, nitride or boride, mostly measured as liquid drops and then raised by 28% (the median by which the solid metals' calculated surface energies exceed their liquids' measured surface tensions), were 1.3 J/m² too high on average, and their differences hardly beat predicting none (1.15 against 1.26 J/m²). The work functions of 41 faces, nearly all of elements, were 0.31 eV off, and 0.11 eV too low on average. Works between other compounds, and the distance, are unchecked. About a fifth of the library was added after this comparison: most of its magnets, ordered alloys and semimetals, every crystal of over 24 atoms, and those with Pr, Nd or a noble gas.", "properties": {"work of separation": {"bar": "missed, with an error in a change of 1.18 J/m², against a bar of 0.45 and 1.44 for predicting no change", "least_change_taken_as_resolved": "1.45 J/m²"}, "contact potential": {"bar": "missed, with an error in a change of 0.41 eV, against a bar of 0.30 and 0.82 for predicting no change", "least_change_taken_as_resolved": "0.45 eV"}}}, "warnings": ["Nothing tests how far the two crystals would react in time, or whether this interface could be grown. Other faces, endings or oxygen contents can give very different values."], "caution": "Some of these results are doubtful; see the notes after them.", "substrate": {"formula": "VB", "space_group": "Cmcm", "lattice_lengths_A": [3.031, 7.999, 2.955], "face": "(111)", "cells_in_the_ending": 1, "outer_planes_before_relaxing": "VB, VB at 0.7 Å, VB at 2.1 Å, VB at 2.7 Å", "on_the_relaxed_bare_face": "each element's outermost atom lies at a depth of 0.0 Å for B and 0.2 Å for V", "bare_work_function_eV": 4.72}, "film": {"formula": "La", "space_group": "P6_3/mmc", "lattice_lengths_A": [3.75, 3.75, 11.956], "face": "(0001)", "cells_in_the_ending": 1, "outer_planes_before_relaxing": "La, La at 3.0 Å", "note": "The lattice lengths are the unstrained crystal's, and the bare levels the strained film's.", "bare_work_function_eV": 3.38}, "fit": "7 cells of La(0001) on 5 of VB(111), with [1-100] along [3-1-2], in 87.6 Å² and 148 atoms; the film is strained by +3.8% and −1.1% in the plane and −1.5% along its normal", "values": {"work_of_separation_J_per_m2": 3.13, "shortest_distance_across_A": 2.56, "contact_potential_eV": -1.35}, "standard_errors": {}, "definitions": {"work_of_separation_J_per_m2": "The energy to part the interface into two relaxed slabs, with the film still strained.", "shortest_distance_across_A": "The shortest distance between an atom of the substrate and one of the film.", "contact_potential_eV": "The film's work function less the substrate's, on the bare faces that join."}, "search": ["the learned potential PET-MAD, with D3's dispersion, relaxed 32 placings, and has a work of separation of 3.24 J/m² for this one", "VB ends, before relaxing and in one cell of its face, in VB, VB at 0.7 Å, VB at 2.1 Å, VB at 2.7 Å", "La ends, before relaxing and in one cell of its face, in La, La at 3.0 Å"], "other_endings": [], "bonding": "shortest distance across 2.56 Å (La–B, the film's atom first); contacts within 1.17 times their covalent radii and 0.7 Å of both atoms' shortest: La–B 16.0 per nm² at 2.56–3.40 Å, La–V 12.6 per nm² at 2.83–3.32 Å", "structure": {"cell_A": [[-5.318, 4.137, 0.0], [-10.529, -8.274, 0.0], [0.0, 0.0, 35.84]], "symbols": "B V V B B V V B B V V B B V V B B V V B B V V B B V V B B V V B B V V B B V V B B V V B B V V B B V V B B V V B B V V B B V V B B V V B B V V B B V V B B V V B B V V B B V V B B V V B B V V B B V V B B V V B B V V B B V V B B V V B B V V B La La La La La La La La La La La La La La La La La La La La La La La La La La La La", "substrate_atoms": 120, "positions_from_the_learned_potential_A": [[-11.34, -0.74, 7.11], [-9.26, -0.16, 7.32], [-10.28, -2.71, 7.69], [-8.16, -2.02, 7.7], [-9.18, -1.36, 9.1], [-11.31, -0.69, 9.29], [-8.11, -3.25, 9.68], [-10.22, -2.59, 9.87], [-11.26, -1.9, 11.15], [-9.14, -1.24, 11.32], [-10.17, -3.79, 11.73], [-8.06, -3.14, 11.9], [-9.09, -2.43, 13.18], [-11.21, -1.79, 13.36], [-9.09, -0.2, 13.76], [-10.12, -3.68, 13.94], [-11.16, -2.98, 15.22], [-9.04, -2.33, 15.39], [-11.16, -0.73, 15.8], [-9.06, -0.08, 15.96], [-8.97, -3.53, 17.34], [-11.09, -2.85, 17.35], [-9.02, -1.28, 17.74], [-11.12, -0.63, 18.05], [-7.1, -0.74, 7.11], [-5.03, -0.16, 7.32], [-6.05, -2.71, 7.69], [-3.93, -2.02, 7.7], [-4.95, -1.36, 9.1], [-7.07, -0.69, 9.29], [-9.19, 0.89, 9.68], [-5.99, -2.59, 9.87], [-7.02, -1.9, 11.15], [-4.91, -1.24, 11.32], [-5.94, -3.79, 11.73], [-9.14, 1.0, 11.9], [-4.86, -2.43, 13.18], [-6.97, -1.78, 13.35], [-4.86, -0.19, 13.77], [-5.89, -3.68, 13.93], [-6.93, -2.98, 15.2], [-4.81, -2.32, 15.39], [-6.93, -0.73, 15.79], [-4.82, -0.08, 15.98], [-4.75, -3.54, 17.31], [-6.85, -2.86, 17.35], [-4.78, -1.29, 17.75], [-6.93, -0.7, 18.0], [-2.87, -0.74, 7.11], [-0.8, -0.16, 7.32], [-7.14, 1.43, 7.69], [-5.01, 2.12, 7.7], [-6.03, 2.78, 9.1], [-2.84, -0.69, 9.29], [-4.96, 0.89, 9.68], [-7.08, 1.55, 9.87], [-2.79, -1.9, 11.15], [-5.99, 2.9, 11.32], [-7.03, 0.35, 11.73], [-4.91, 1.0, 11.9], [-5.94, 1.7, 13.18], [-2.74, -1.78, 13.35], [-0.62, -0.19, 13.77], [-6.98, 0.46, 13.93], [-8.01, 1.16, 15.21], [-5.89, 1.81, 15.4], [-2.7, -0.74, 15.78], [-0.58, -0.08, 15.99], [-5.85, 0.58, 17.35], [-7.95, 1.25, 17.38], [-5.84, 2.83, 17.77], [-2.7, -0.73, 17.9], [-14.48, -4.88, 7.11], [-12.41, -4.29, 7.32], [-2.9, 1.43, 7.69], [-11.31, -6.16, 7.7], [-12.33, -5.5, 9.1], [-14.46, -4.83, 9.29], [-11.25, -7.38, 9.68], [-2.84, 1.55, 9.87], [-3.87, 2.24, 11.15], [-12.29, -5.38, 11.32], [-2.79, 0.35, 11.73], [-11.21, -7.27, 11.9], [-12.24, -6.57, 13.18], [-3.83, 2.36, 13.36], [-12.24, -4.33, 13.78], [-2.75, 0.47, 13.94], [-3.78, 1.16, 15.23], [-12.19, -6.47, 15.42], [-14.3, -4.88, 15.79], [-12.2, -4.22, 16.0], [-1.63, 0.57, 17.36], [-3.73, 1.26, 17.43], [-12.12, -5.43, 17.83], [-14.27, -4.84, 17.91], [-10.25, -4.88, 7.11], [-8.18, -4.29, 7.32], [-9.2, -6.84, 7.69], [-12.39, -2.02, 7.7], [-8.1, -5.5, 9.1], [-10.22, -4.83, 9.29], [-12.34, -3.25, 9.68], [-9.14, -6.73, 9.87], [-10.17, -6.03, 11.15], [-8.05, -5.38, 11.32], [-14.41, -3.79, 11.73], [-12.29, -3.14, 11.9], [-13.32, -2.43, 13.18], [-10.12, -5.92, 13.37], [-8.01, -4.34, 13.77], [-14.36, -3.67, 13.94], [-10.07, -7.12, 15.25], [-13.28, -2.33, 15.42], [-10.07, -4.87, 15.83], [-7.97, -4.21, 15.97], [-13.21, -3.55, 17.41], [-10.03, -7.03, 17.46], [-7.91, -5.42, 17.77], [-10.01, -4.75, 18.06], [-2.57, 1.31, 28.73], [-4.35, 2.69, 25.99], [-2.55, 1.39, 23.18], [-5.66, 0.43, 20.13], [-14.64, -3.42, 28.73], [-11.09, -6.18, 25.99], [-14.56, -3.29, 23.08], [-1.87, 0.05, 20.16], [-7.07, -4.6, 28.73], [-8.85, -3.23, 25.99], [-7.01, -4.48, 23.0], [-10.1, -5.81, 20.57], [-10.85, -4.01, 28.73], [-12.63, -2.63, 25.99], [-10.76, -3.85, 23.04], [-14.14, -5.07, 20.47], [-4.82, -1.65, 28.73], [-6.6, -0.27, 25.99], [-4.81, -1.62, 23.0], [-7.81, -3.0, 19.96], [-8.61, -1.06, 28.73], [-5.06, -3.82, 25.99], [-8.54, -0.96, 22.96], [-11.59, -2.56, 20.09], [-6.36, 1.9, 28.73], [-2.81, -0.86, 25.99], [-6.36, 1.93, 23.07], [-9.44, 0.78, 19.98]], "relaxed_positions_A": [[-11.34, -0.74, 7.11], [-9.26, -0.16, 7.32], [-10.28, -2.71, 7.69], [-8.16, -2.02, 7.7], [-9.18, -1.36, 9.1], [-11.31, -0.69, 9.29], [-8.11, -3.25, 9.68], [-10.22, -2.59, 9.87], [-11.26, -1.9, 11.15], [-9.14, -1.24, 11.32], [-10.17, -3.79, 11.73], [-8.06, -3.14, 11.9], [-9.09, -2.43, 13.18], [-11.21, -1.79, 13.36], [-9.09, -0.2, 13.76], [-10.12, -3.68, 13.95], [-11.15, -2.99, 15.23], [-9.03, -2.33, 15.41], [-11.15, -0.74, 15.81], [-9.05, -0.08, 15.97], [-8.95, -3.53, 17.37], [-11.07, -2.87, 17.39], [-9.0, -1.29, 17.75], [-11.1, -0.64, 18.06], [-7.1, -0.74, 7.11], [-5.03, -0.16, 7.32], [-6.05, -2.71, 7.69], [-3.93, -2.02, 7.7], [-4.95, -1.36, 9.1], [-7.07, -0.69, 9.29], [-9.19, 0.89, 9.68], [-5.99, -2.59, 9.87], [-7.02, -1.9, 11.15], [-4.91, -1.24, 11.32], [-5.94, -3.79, 11.73], [-9.14, 1.0, 11.9], [-4.86, -2.43, 13.18], [-6.97, -1.78, 13.36], [-4.85, -0.2, 13.77], [-5.89, -3.68, 13.94], [-6.92, -2.98, 15.21], [-4.81, -2.33, 15.4], [-6.92, -0.73, 15.79], [-4.82, -0.08, 15.98], [-4.75, -3.54, 17.35], [-6.85, -2.87, 17.36], [-4.78, -1.3, 17.75], [-6.92, -0.7, 17.99], [-2.87, -0.74, 7.11], [-0.8, -0.16, 7.32], [-7.14, 1.43, 7.69], [-5.01, 2.12, 7.7], [-6.03, 2.78, 9.1], [-2.84, -0.69, 9.29], [-4.96, 0.89, 9.68], [-7.08, 1.55, 9.87], [-2.79, -1.9, 11.15], [-5.99, 2.9, 11.32], [-7.03, 0.35, 11.73], [-4.91, 1.0, 11.9], [-5.94, 1.7, 13.18], [-2.74, -1.78, 13.36], [-0.62, -0.19, 13.78], [-6.97, 0.46, 13.94], [-8.01, 1.16, 15.21], [-5.89, 1.81, 15.42], [-2.68, -0.74, 15.79], [-0.58, -0.08, 16.01], [-5.85, 0.59, 17.38], [-7.96, 1.25, 17.38], [-5.84, 2.83, 17.81], [-2.7, -0.74, 17.93], [-14.48, -4.88, 7.11], [-12.41, -4.29, 7.32], [-2.9, 1.43, 7.69], [-11.31, -6.16, 7.7], [-12.33, -5.5, 9.1], [-14.46, -4.83, 9.29], [-11.25, -7.38, 9.68], [-2.84, 1.55, 9.87], [-3.87, 2.24, 11.15], [-12.29, -5.38, 11.32], [-2.79, 0.35, 11.73], [-11.21, -7.27, 11.9], [-12.24, -6.57, 13.18], [-3.83, 2.36, 13.37], [-12.23, -4.34, 13.78], [-2.74, 0.47, 13.94], [-3.77, 1.16, 15.24], [-12.18, -6.47, 15.43], [-14.29, -4.88, 15.81], [-12.18, -4.22, 16.01], [-1.62, 0.58, 17.4], [-3.73, 1.25, 17.43], [-12.11, -5.45, 17.84], [-14.27, -4.85, 17.94], [-10.25, -4.88, 7.11], [-8.18, -4.29, 7.32], [-9.2, -6.84, 7.69], [-12.39, -2.02, 7.7], [-8.1, -5.5, 9.1], [-10.22, -4.83, 9.29], [-12.34, -3.25, 9.68], [-9.14, -6.73, 9.87], [-10.17, -6.03, 11.15], [-8.05, -5.38, 11.32], [-14.41, -3.79, 11.73], [-12.29, -3.14, 11.9], [-13.32, -2.43, 13.18], [-10.12, -5.92, 13.37], [-8.0, -4.34, 13.77], [-14.35, -3.67, 13.95], [-10.06, -7.12, 15.26], [-13.26, -2.34, 15.43], [-10.06, -4.88, 15.83], [-7.96, -4.22, 15.98], [-13.19, -3.55, 17.45], [-10.02, -7.02, 17.47], [-7.89, -5.42, 17.78], [-9.99, -4.78, 18.06], [-2.79, -0.48, 29.01], [-4.56, 0.9, 26.26], [-2.67, 1.5, 23.41], [-5.8, 0.38, 20.18], [-14.85, -5.21, 29.01], [-11.31, -7.97, 26.26], [-14.66, -3.3, 23.33], [-1.95, 0.11, 20.23], [-7.28, -6.39, 29.01], [-9.06, -5.01, 26.26], [-7.0, -4.42, 23.19], [-10.08, -5.81, 20.56], [-11.07, -5.8, 29.01], [-12.84, -4.42, 26.26], [-10.84, -3.79, 23.28], [-14.11, -5.09, 20.5], [-5.04, -3.43, 29.01], [-6.81, -2.06, 26.26], [-4.79, -1.54, 23.22], [-7.96, -2.99, 19.98], [-8.82, -2.84, 29.01], [-5.28, -5.6, 26.26], [-8.65, -0.93, 23.18], [-11.72, -2.54, 20.13], [-6.57, 0.11, 29.01], [-3.03, -2.65, 26.26], [-6.42, 2.05, 23.32], [-9.45, 0.89, 20.01]], "largest_force_eV_per_A": 0.075}, "notes_on_the_results": {"warnings": ["The joined cell has rearranged, moving an atom of La in La by 1.6 Å, and another search could end elsewhere.", "Alone, the slab of La has rearranged, moving an atom of La by 1.9 Å. Its bare levels are that slab's, and the work is measured against it."]}, "run_times": ["structure search with the learned potential PET-MAD and D3 (148 atoms): 324 s on 16 vCPUs (AMD EPYC).", "r²SCAN+rVV10 relaxation of a slab in our DFT code, 2 runs (120 to 148 atoms): 148 to 2,041 s each on 16 vCPUs (Intel Xeon).", "r²SCAN+rVV10 single point of a slab in our DFT code (148 atoms): 199 s on 60 vCPUs (Intel Xeon).", "r²SCAN+rVV10 single point of a slab in our DFT code (120 atoms): 154 s on 16 vCPUs (Intel Xeon).", "r²SCAN+rVV10 relaxation of a slab in our DFT code (28 atoms): 261 s on 16 vCPUs (Intel Xeon).", "r²SCAN+rVV10 single point of a slab in our DFT code (28 atoms): 218 s on 16 vCPUs (Intel Xeon)."]}